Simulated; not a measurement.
{"formula": "ZrOF2", "space_group": "Pca2_1", "property": "spin–orbit splittings at the band edges", "method": {"name": "r²SCAN with spin–orbit coupling", "program": "dft", "known_error": "In our tests on 11 semiconductors with no atom heavier than tellurium, r²SCAN's split-off energies were typically 5% under the measured ones (in Carrier and Wei, arXiv:cond-mat/0403409), while its gaps are usually too narrow, and its spin splittings have had only one test against measurement (Sakano et al., arXiv:1205.3005)."}, "notes": ["The bands, and so the gap, were made self-consistent with spin–orbit coupling, with no atom moved.", "Coordinates of k are in the reciprocal axes of the conventional cell.", "The remaining notes are on the crystal's structure and ground state.", "The gap of a halide in r²SCAN+rVV10 is typically 25 to 35% too narrow, by our tests."], "values": {"r²SCAN_gap_without_the_coupling_eV": 4.76, "r²SCAN_gap_with_the_coupling_eV": 4.75, "valence_top_at": "Γ", "conduction_bottom_at": "near k = (0.17, 0, 0.37)", "valence_spin_splitting_meV": 0, "valence_spin_splitting_coefficient_α_eV_Å": "under 0.05", "conduction_spin_splitting_meV": 13}, "structure": {"cell": {"a": 5.267, "b": 7.444, "c": 4.997}, "sites": [["Zr", "4a", 0.0247, 0.1815, 0], ["O", "4a", 0.1449, 0.0388, 0.3427], ["F", "4a", 0.1831, 0.3361, 0.6978], ["F", "4a", 0.2063, 0.7037, 0.7941]], "relaxed_in": "r²SCAN+rVV10", "starting_structure": "a calculated one from the Open Quantum Materials Database"}, "ground_state": {"method": "r²SCAN+rVV10", "program": "dft", "energy_above_hull_meV_per_atom": 52, "magnetic_order": "none"}, "notes_on_the_results": {"notes": ["Without the coupling, neither edge is a threefold level that lies clear of the other bands, so no split-off energy is given.", "Spins at the valence edge: the band's two branches lie within 1 meV of each other. Near Γ they have no splitting that is linear in k, or one with a coefficient under 0.05 eV Å. The fit gives about 0.039, which is too small to be resolved here.", "Spins at the conduction edge: the band's two branches lie 13 meV apart, with their spins along [0 1 0]. The edge is a valley away from the k-points at which time reversal makes them meet, so it has no linear coefficient."]}, "run_times": {"this_property": ["r²SCAN single point, 2 runs (16 atoms): 9 s (75 k-points) and 27 s (200 k-points) on 4 vCPUs (AMD EPYC).", "r²SCAN single point with band energies (16 atoms, 75 k-points, bands at 91 k-points): 11 s on 16 vCPUs (AMD EPYC).", "r²SCAN single point with band energies, 2 runs (16 atoms, 75 k-points): 12 s (bands at 17 k-points) and 18 s (bands at 21 k-points) on 4 vCPUs (AMD EPYC).", "r²SCAN+SOC single point with band energies (16 atoms, 75 k-points, with a search for the band edges over many further k-points): 45 s on 16 vCPUs (AMD EPYC).", "Together these used 19 vCPU-minutes."]}}